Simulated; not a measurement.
{"formula": "CoNiCuAl", "space_group": "F-43m", "property": "Bader charges", "method": {"name": "r²SCAN, with Bader's analysis of the density", "program": "our DFT code", "known_error": "In our tests on over 100 crystals, our DFT code's and VASP's mean charges of an element differed by 0.01 e in the median, and by about 0.3 e at most, in perchlorates, where our DFT code's match a calculation with all the electrons."}, "notes": ["A Bader charge is not an oxidation state: in a salt it's usually smaller, and in an alloy it also counts how the atoms share the space.", "Our own script averages the atoms' charges, and gives any maximum of the density on a bond between two like atoms of a non-metal or metalloid to those atoms.", "Electrons between the atoms, as in an electride, count as an atom's unless the density has a maximum there.", "The remaining notes are on the crystal's structure and ground state.", "r²SCAN puts the magnetic metals Cr, Fe and Co too low in energy beside many of their compounds, so one that has been made can seem unstable, most of all where that element is among its competing phases.", "r²SCAN can give a metal moments that are too large, or that the real one lacks, and can choose the wrong order."], "structure": {"cell": {"a": 5.683}, "sites": [["Co", "4a", 0, 0, 0], ["Ni", "4b", 0.5, 0.5, 0.5], ["Cu", "4c", 0.25, 0.25, 0.25], ["Al", "4d", 0.75, 0.75, 0.75]], "relaxed_in": "r²SCAN", "starting_structure": "a calculated one from the Alexandria database"}, "values": {"mean_charges_e": {"Co": -0.73, "Ni": -0.96, "Cu": -0.15, "Al": 1.84}, "mean_basin_volumes_Å3": {"Co": 14.2, "Ni": 14.4, "Cu": 11.4, "Al": 5.9}}, "ground_state": {"method": "r²SCAN", "program": "our DFT code", "energy_above_hull_meV_per_atom": 108, "magnetic_order": "antiferromagnetic"}, "run_times": {"this_property": ["Our DFT code, r²SCAN single point with Bader charges (8 atoms, 864 k-points, spin-polarised): 2.6 min on 4 vCPUs (Intel Xeon)."]}}